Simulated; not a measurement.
{"formula": "La2ScIr4Ga3", "space_group": "P-4m2", "property": "relaxed structure and formation energy", "method": {"name": "r²SCAN", "program": "our DFT code", "known_error": "On alloys and other crystals with few anions or none in our tests, it missed measured formation enthalpies by 0.05 eV per atom and volumes by 1.5% on average. Its competing phases and elements may have used any of our builds. Put on one zero, their energies agreed within 0.13 meV per atom in nine of ten, but about one magnetic run in fifty ended in another state."}, "notes": ["A learned potential took the relaxation's first steps, and DFT finished it. No distortion of lower symmetry was looked for, except any that an order of spins or orbitals brings, so the crystal may be unstable against one.", "The values with spin–orbit coupling rest on a further run, with no atom moved. All the others leave it out. In our tests on six compounds, our DFT code and VASP differed by 0.01 eV per atom on average in the coupling's effect on the formation energy.", "The hull is built from a list of measured and predicted phases of these elements, in the same method. Most of those were relaxed by a learned potential and then loosely by DFT, which in a few left the potential's cell as it was.", "In our tests the cohesive energies of 22 transition metals missed by 0.4 eV per atom on average, and a compound carries its elements' errors in proportion.", "The states at the Fermi level are averaged over about 0.1 eV.", "A label such as Ir1 counts that element's sites, in the structure's order.", "The formation energy is relative to double hcp La, hcp Sc (ferromagnetic in r²SCAN, unlike the real metal; the moments lower that metal by about 40 meV per Sc atom), fcc Ir and α-Ga.", "Our list of phases has no other structure of this formula, so none was compared."], "structure": {"cell": {"a": 4.249, "c": 10.818}, "sites": [["La", "2g", 0, 0.5, 0.2698], ["Sc", "1a", 0, 0, 0], ["Ir", "1c", 0.5, 0.5, 0.5], ["Ir", "1d", 0, 0, 0.5], ["Ir", "2g", 0, 0.5, 0.8545], ["Ga", "1b", 0.5, 0.5, 0], ["Ga", "2g", 0, 0.5, 0.619]], "relaxed_in": "r²SCAN", "before_relaxation": {"source": "a calculated one from the Alexandria database", "space_group": "P-4m2", "cell": {"a": 4.273, "c": 10.893}, "sites": [["La", "2g", 0, 0.5, 0.2697], ["Sc", "1a", 0, 0, 0], ["Ir", "1c", 0.5, 0.5, 0.5], ["Ir", "1d", 0, 0, 0.5], ["Ir", "2g", 0, 0.5, 0.854], ["Ga", "1b", 0.5, 0.5, 0], ["Ga", "2g", 0, 0.5, 0.6201]]}}, "values": {"formation_energy_eV_per_atom": -0.864, "energy_above_hull_meV_per_atom": 27, "cohesive_energy_eV_per_atom": 5.75, "band_gap_eV": 0.0, "states_at_fermi_level_per_eV_per_atom": 0.55, "unenhanced_sommerfeld_coefficient_mJ_per_K2_per_mol_of_atoms": 1.3, "density_g_per_cm3": 11.06, "volume_Å3_per_atom": 19.53, "magnetic_order": "none", "formation_energy_with_spin_orbit_eV_per_atom": -0.849, "band_gap_with_spin_orbit_eV": 0.0, "states_at_fermi_level_with_spin_orbit_per_eV_per_atom": 0.55, "dimensions_of_bonding": 3, "is_polar": false, "nearest_neighbours_Å": {"Ir–Ga": 2.48, "Sc–Ir": 2.64, "La–Ga": 3.24}, "neighbours": {"La": "6 Ga (4 at 3.24 and 2 at 3.61 Å), 8 Ir (4 at 3.27 and 4 at 3.29 Å) and 2 Sc at 3.61 Å", "Sc": "4 Ir at 2.64 Å, 4 Ga at 3.00 Å and 4 La at 3.61 Å [distorted cuboctahedron]", "Ir1 and Ir2": "4 Ga at 2.48 Å, 4 Ir at 3.00 Å and 4 La at 3.27 Å [distorted cuboctahedron]", "Ir3": "3 Ga (1 at 2.55 and 2 at 2.64 Å), 2 Sc at 2.64 Å and 4 La at 3.29 Å", "Ga1": "4 Ir at 2.64 Å, 4 Sc at 3.00 Å and 4 La at 3.61 Å [distorted cuboctahedron]", "Ga2": "5 Ir (4 at 2.48 and 1 at 2.55 Å) and 4 La at 3.24 Å"}, "shortest_distances_of_other_pairs_Å": {"Ga–Ga": 3.96}, "lowest_mixture_of_other_formulas": [{"formula": "LaIr2Ga2", "space_group": "P4/nmm", "share_of_atoms": 0.5, "formation_energy_eV_per_atom": -0.823, "structure_is_from": "OQMD"}, {"formula": "LaIrGa", "space_group": "Pnma", "share_of_atoms": 0.3, "formation_energy_eV_per_atom": -0.853, "structure_is_by_analogy": true}, {"formula": "ScIr", "space_group": "Pm-3m", "share_of_atoms": 0.2, "formation_energy_eV_per_atom": -1.122, "structure_is_from": "the Materials Project"}], "energy_above_that_mixture_meV_per_atom": 27}, "notes_on_the_results": {"notes": ["No lower state came from starting with parallel spins."]}, "run_times": {"relaxation_and_ground_state": ["The learned potential PET-MAD, first guess at the structure, which DFT may not use (10 atoms): 12 s on 4 vCPUs (AMD EPYC).", "Our DFT code, r²SCAN single point, 5 runs (10 atoms): from 14 s (196 k-points, light settings) to 33 s (432 k-points) on 4 vCPUs (AMD EPYC), summing to 2.1 min.", "Our DFT code, r²SCAN relaxation (10 atoms, 196 k-points, 5 steps): 33 s on 4 vCPUs (AMD EPYC).", "Our DFT code, r²SCAN single point with band energies (10 atoms, 256 k-points, bands at 130 k-points): 20 s on 16 vCPUs (AMD EPYC).", "Our DFT code, r²SCAN single point with density of states (10 atoms, 147 k-points, 1,176-point k-mesh for the density of states): 13 s on 16 vCPUs (AMD EPYC).", "Our DFT code, r²SCAN+SOC single point with density of states (10 atoms, 147 k-points, 1,176-point k-mesh for the density of states): 43 s on 16 vCPUs (AMD EPYC).", "Together these used 32 vCPU-minutes."]}}